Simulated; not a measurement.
{"formula": "SrYCuSe3", "space_group": "Cmcm", "property": "Seebeck coefficient against doping and temperature", "of": {"carriers": "electrons"}, "method": {"name": "Boltzmann equation at a constant relaxation time, on r²SCAN's bands with spin–orbit coupling", "program": "The DFT code and BoltzTraP2 26.3.1", "known_error": "In our only tests with gaps over 1 eV in r²SCAN, on three oxides and TiCoSb, whose gaps reach 2.2 eV, it fell short of all 14 measured coefficients, typically by a third. Our checks add no k-points between the lines that a note describes, so a value can occasionally be off by several times what they show, above all where many bands cross near an edge, as in a supercell."}, "notes": ["Each mass is that of one parabolic band with as many electrons and the same conductivity or Seebeck coefficient.", "The values without an axis are for grains of all orientations side by side.", "While one sign of carrier conducts, the coefficient depends on how the relaxation time changes with energy, and not on its length. The second set of values has scattering in proportion to the density of states, which in doped crystals missed measurements by more, nearly always falling short, and sometimes had the wrong sign.", "The highest power factor is sought among the dopings of 10¹⁷ to 10²¹ per cm³ that give the coefficient the carriers' own sign, and leave the Fermi level within 0.5 eV of the gap.", "Doping only moves the Fermi level in the static crystal's bands, which is crude at 10²¹ per cm³. Phonon drag and polarons are left out, and whether the crystal can be so doped or so heated isn't calculated.", "The remaining notes are on the crystal's structure and ground state.", "r²SCAN puts Cu's and Ag's filled d levels too high, so such a compound's gap is typically 0.6 to 1.1 eV too narrow, and can close."], "structure": {"cell": {"a": 4.088, "b": 13.546, "c": 10.622}, "sites": [["Sr", "4c", 0, 0.2487, 0.25], ["Y", "4a", 0, 0, 0], ["Cu", "4c", 0, 0.5284, 0.25], ["Se", "4c", 0, 0.9222, 0.25], ["Se", "8f", 0, 0.3616, 0.5677]], "relaxed_in": "r²SCAN", "starting_structure": "a calculated one, made by putting other elements into a structure from the Materials Project or the Crystallography Open Database and relaxing it with the learned potential PET-OMat"}, "values": {"net_doping_per_cm3": [1e+18, 1e+19, 1e+20, 1e+21], "seebeck_coefficient_microvolt_per_K": {"300 K": [-450, -256, -93, -25], "600 K": [-540, -343, -160, -48], "900 K": [-594, -397, -207, -69]}, "seebeck_coefficient_with_scattering_by_density_of_states_microvolt_per_K": {"300 K": [-406, -214, -64, -4], "600 K": [-492, -296, -117, -15], "900 K": [-541, -344, -156, -30]}, "seebeck_coefficient_by_axis_microvolt_per_K": {"a": {"300 K": [-450, -256, -94, -29], "600 K": [-542, -345, -163, -56], "900 K": [-599, -402, -214, -80]}, "b": {"300 K": [-454, -260, -95, -10], "600 K": [-541, -344, -158, -24], "900 K": [-588, -391, -199, -38]}, "c": {"300 K": [-445, -251, -89, -24], "600 K": [-532, -335, -152, -42], "900 K": [-582, -386, -197, -57]}}, "conductivity_over_relaxation_time_1e18_per_ohm_m_s": {"300 K": [0.045, 0.45, 4.4, 36], "600 K": [0.044, 0.44, 4.3, 36], "900 K": [0.042, 0.42, 4.2, 35]}, "conductivity_over_relaxation_time_by_axis_1e18_per_ohm_m_s": {"a": {"300 K": [0.078, 0.78, 7.7, 71], "600 K": [0.077, 0.77, 7.6, 71], "900 K": [0.076, 0.76, 7.5, 70]}, "b": {"300 K": [0.029, 0.29, 3.0, 20], "600 K": [0.029, 0.29, 2.9, 19], "900 K": [0.028, 0.28, 2.7, 18]}, "c": {"300 K": [0.027, 0.27, 2.5, 17], "600 K": [0.025, 0.25, 2.4, 17], "900 K": [0.023, 0.23, 2.2, 16]}}, "undoped_seebeck_coefficient_microvolt_per_K": {"600 K": -299, "900 K": -266}, "undoped_seebeck_coefficient_with_scattering_by_density_of_states_microvolt_per_K": {"600 K": -637, "900 K": -550}, "undoped_seebeck_coefficient_by_axis_microvolt_per_K": {"a": {"600 K": -431, "900 K": -365}, "b": {"600 K": -459, "900 K": -363}, "c": {"600 K": 114, "900 K": 43}}, "undoped_conductivity_over_relaxation_time_1e18_per_ohm_m_s": {"600 K": 1.3e-05, "900 K": 0.0017}, "undoped_conductivity_over_relaxation_time_by_axis_1e18_per_ohm_m_s": {"a": {"600 K": 2.1e-05, "900 K": 0.0029}, "b": {"600 K": 8e-06, "900 K": 0.0011}, "c": {"600 K": 1e-05, "900 K": 0.0013}}, "undoped_carriers_of_each_sign_per_cm3": {"600 K": 190000000000000.0, "900 K": 2.7e+16}, "fermi_level_above_the_conduction_band_bottom_eV": {"300 K": [-0.07, 0.0, 0.1, 0.45], "600 K": [-0.19, -0.07, 0.08, 0.44], "900 K": [-0.34, -0.16, 0.05, 0.43]}, "conductivity_mass_in_electron_masses": {"300 K": [0.63, 0.63, 0.64, 0.78], "600 K": [0.65, 0.65, 0.66, 0.79], "900 K": [0.67, 0.67, 0.68, 0.81]}, "seebeck_mass_in_electron_masses": {"300 K": [0.71, 0.71, 0.71, 0.82], "600 K": [0.72, 0.72, 0.72, 0.81], "900 K": [0.73, 0.73, 0.74, 0.79]}, "highest_power_factor_over_relaxation_time_1e10_W_per_m_K2_s": {"300 K": 4.0, "600 K": 11, "900 K": 20}, "doping_at_that_power_factor_per_cm3": {"300 K": 5e+19, "600 K": 1e+20, "900 K": 3e+20}, "seebeck_coefficient_at_that_power_factor_microvolt_per_K": {"300 K": -134, "600 K": -134, "900 K": -132}, "gap_of_these_bands_eV": 1.31}, "ground_state": {"method": "r²SCAN", "program": "dft", "energy_above_hull_meV_per_atom": 0, "magnetic_order": "none"}, "notes_on_the_results": {"notes": ["The bands have a gap of 1.31 eV, against a gap of 1.37 eV without spin–orbit coupling.", "Within 0.3 eV of their bottom, the conduction bands have minima at the zone-boundary point k = (0, 1, 0) (one valley). Here k is in the reciprocal axes of the conventional cell. Valleys with a barrier of under 15 meV between them count as one. Where two bands cross, the interpolation can make the crossing look like a valley.", "The sums count the calculated bands' states within 1.2 eV of the band edges, with BoltzTraP2's limit on the Fermi function's argument (fd._FD_XMAX) set to 60. For the second set, our script finds the mean squared velocity at each energy in bins of 0.005 meV, on up to eight randomly shifted k-meshes.", "BoltzTraP2 interpolated the bands from 373 k-points that symmetry leaves distinct, and misses further points near the edges by about 1 meV. The crystal's lattice planes lie up to 10.6 Å apart, so each k-point near a band edge was put on a line of 12 across the zone, at right angles to those planes. As a check, the sums were repeated with lines of half as many, and with a Fourier series that is smoother from one line to the next, each time with other random shifts. That changes the given tables of Seebeck coefficients and conductivities by 3% or less, with a coefficient's size taken as at least 86 μV/K and at most 500.", "The undoped values hang on the gap, and the coefficient above all on the assumption that electrons and holes have the same relaxation time. At 600 and 900 K they hold only for a perfect crystal, since a real one's defects can outnumber so few carriers. At 300 K so few carriers cross the gap that they aren't given."]}, "run_times": {"this_property": ["r²SCAN+SOC single point with band energies, 3 runs (12 atoms, 48 k-points): from 25 s (bands at 34 k-points) to 45 s (bands at 78 k-points) on 16 vCPUs (AMD EPYC), summing to 1.8 min.", "r²SCAN+SOC single point with band energies (12 atoms, 48 k-points, bands at 214 k-points): 2.0 min on 16 vCPUs (Intel Xeon).", "BoltzTraP2, band interpolation and Boltzmann transport, 3 runs (12 atoms, 9 bands): from 6 s to 9 s (both of those: 373 irreducible k-points) on 4 vCPUs (AMD EPYC), summing to 22 s.", "BoltzTraP2, band interpolation and search for valleys (12 atoms, 9 bands, 165 irreducible k-points): 2 s on 4 vCPUs (Intel Xeon).", "Together these used 63 vCPU-minutes."]}}